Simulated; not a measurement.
{"formula": "La2Au2Ga3", "space_group": "C2/m", "property": "Bader charges", "method": {"name": "r²SCAN, with Bader's analysis of the density", "program": "our DFT code", "known_error": "In our tests on over 100 crystals, our DFT code's and VASP's mean charges of an element differed by 0.01 e in the median, and by about 0.3 e at most, in perchlorates, where our DFT code's match a calculation with all the electrons."}, "notes": ["Sites are numbered by element in the order of the structure's list, and are given only where an element's atoms differ by 0.05 e or more.", "A Bader charge is not an oxidation state: in a salt it's usually smaller, and in an alloy it also counts how the atoms share the space.", "Our own script averages the atoms' charges, and gives any maximum of the density on a bond between two like atoms of a non-metal or metalloid to those atoms.", "Electrons between the atoms, as in an electride, count as an atom's unless the density has a maximum there.", "The values leave out spin–orbit coupling."], "values": {"mean_charges_e": {"La": 1.48, "Au": -1.2, "Ga": -0.19}, "charges_of_unlike_sites_e": {"Ga1": -0.38, "Ga2": -0.09}, "mean_basin_volumes_Å3": {"La": 22.5, "Au": 26.3, "Ga": 19.2}}, "structure": {"cell": {"a": 10.737, "b": 4.602, "c": 6.69, "beta": 110.16}, "sites": [["La", "4i", 0.3478, 0, 0.2238], ["Au", "4i", 0.3456, 0, 0.7355], ["Ga", "2a", 0, 0, 0], ["Ga", "4i", 0.0917, 0, 0.4166]], "relaxed_in": "r²SCAN", "starting_structure": "a calculated one from the Alexandria database"}, "ground_state": {"method": "r²SCAN", "program": "our DFT code", "energy_above_hull_meV_per_atom": 116, "magnetic_order": "none"}, "run_times": {"this_property": ["Our DFT code, r²SCAN single point with Bader charges (7 atoms, 576 k-points): 19 s on 16 vCPUs (Intel Xeon)."]}}